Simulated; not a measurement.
{"formula": "C8H12N6NiO2S2", "space_group": "P2_1/c", "property": "orbital make-up of the electronic states", "method": {"name": "r²SCAN+rVV10, with Löwdin's projections of the states", "program": "our DFT code", "known_error": "In our tests on 61 crystals, our DFT code and VASP agreed within 0.05 eV on a centre and 1 point on a share nine times in ten, but another choice of orbitals often changes a share by 10 to 60% of itself, and typically moves a centre by 0.1 eV, or by 0.3 for an early metal's d and 0.7 for a metal's p."}, "notes": ["Our DFT code projects the states on free atoms' orbitals, made orthogonal by Löwdin's method, and our own script averages over energy, so counts and shares are approximate.", "A shell's centre is the mean energy of the middle 80% of its filled states, over all its element's atoms, and its marks are the means around their 10% and 90% points. Its count includes its share of the bonds, so a formally empty shell has one too.", "What a shell has below the lowest energy that is counted, as in the 2s bands of N, O and F, is left out, so its count can be short.", "Energies are from the valence-band top, and states are counted down to −12 eV. A shell may have gaps between its marks, so its centre is a mean and needn't be a level. Weight in a distant band can pull a mark far out, and the centre too.", "The shares of the highest filled and the lowest empty state are means over any states that are degenerate with them. Those within 0.3 eV can differ, since a flatter band nearby can outweigh that state.", "The rest of the states lies in shells that aren't named, such as most elements' outer s, or in no orbital, as between the atoms. Most metals' empty p shells aren't projected on, so their neighbours' counts and shares take in part of that weight.", "The remaining notes are on the crystal's structure and ground state.", "Without a U, the gap in r²SCAN+rVV10 of a compound with moments on an open d shell can be several times too narrow.", "r²SCAN+rVV10 can choose the wrong magnetic order, or give one to a crystal that really has none."], "structure": {"cell": {"a": 7.964, "b": 9.779, "c": 11.494, "beta": 128.73}, "sites": [["Ni", "2a", 0, 0, 0], ["C", "4e", 0.0851, 0.2026, 0.4499], ["C", "4e", 0.136, 0.0644, 0.3176], ["C", "4e", 0.2979, 0.1036, 0.7875], ["C", "4e", 0.372, 0.7347, 0.0018], ["O", "4e", 0.3081, 0.5185, 0.5633], ["N", "4e", 0.0197, 0.2028, 0.9724], ["N", "4e", 0.125, 0.0318, 0.2154], ["N", "4e", 0.1626, 0.092, 0.4383], ["H", "4e", 0.1979, 0.195, 0.7373], ["H", "4e", 0.201, 0.7127, 0.9363], ["H", "4e", 0.239, 0.0261, 0.7018], ["H", "4e", 0.3043, 0.065, 0.8794], ["H", "4e", 0.4085, 0.7193, 0.4335], ["H", "4e", 0.4644, 0.6413, 0.0557], ["S", "4e", 0.4373, 0.6478, 0.6449]], "relaxed_in": "r²SCAN+rVV10", "starting_structure": "a calculated one from the Materials Cloud three-dimensional crystals database, as copied in the data set Massive Atomic Diversity"}, "values": {"filled_shells": {"Ni 3d": {"electrons_per_atom": 8.2, "centre_eV": -1.49, "lower_mark_eV": -5.0, "upper_mark_eV": -0.2}, "C 2p": {"electrons_per_atom": 2.8, "centre_eV": -5.23, "lower_mark_eV": -8.3, "upper_mark_eV": -2.7}, "O 2p": {"electrons_per_atom": 4.9, "centre_eV": -3.35, "lower_mark_eV": -6.9, "upper_mark_eV": -0.6}, "N 2p": {"electrons_per_atom": 3.8, "centre_eV": -4.08, "lower_mark_eV": -8.9, "upper_mark_eV": -0.9}, "H 1s": {"electrons_per_atom": 0.6, "centre_eV": -5.53, "lower_mark_eV": -8.8, "upper_mark_eV": -3.7}, "S 3p": {"electrons_per_atom": 2.7, "centre_eV": -4.73, "lower_mark_eV": -6.8, "upper_mark_eV": -0.8}}, "shares_within_0.3_eV_of_the_valence_band_top_percent": {"Ni 3d": 46, "N 2p": 22, "O 2p": 17, "S 3p": 5, "C 2p": 4, "H 1s": 1, "the rest": 5}, "shares_within_0.3_eV_of_the_conduction_band_bottom_percent": {"Ni 3d": 76, "N 2p": 5, "C 2p": 4, "O 2p": 4, "S 3p": 1, "H 1s": 1, "the rest": 9}, "shares_of_the_highest_filled_state_percent": {"Ni 3d": 37, "O 2p": 24, "N 2p": 19, "S 3p": 8, "C 2p": 6, "H 1s": 1, "the rest": 6}, "shares_of_the_lowest_empty_state_percent": {"Ni 3d": 78, "O 2p": 7, "C 2p": 3, "N 2p": 2, "S 3p": 2, "H 1s": 1, "the rest": 7}}, "ground_state": {"method": "r²SCAN+rVV10", "program": "our DFT code", "energy_above_hull_meV_per_atom": 319, "magnetic_order": "antiferromagnetic"}, "notes_on_the_results": {"notes": ["The remaining notes are on the crystal's structure and ground state.", "The spins lie 7.5 Å or more apart and hardly couple, so they would be paramagnetic at all but the lowest temperatures."]}, "run_times": {"this_property": ["Our DFT code, r²SCAN+rVV10 single point with density of states (62 atoms, 36 k-points, 294-point k-mesh for the density of states, spin-polarised): 4.7 min on 16 vCPUs (AMD EPYC)."]}}